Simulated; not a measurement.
{"formula": "ErBiW2O9", "space_group": "Pnma", "property": "an insulator's band gap by Slater's half-occupation idea, a semilocal stand-in for GW", "method": {"name": "the DFT-1/2 method, starting from the crystal as relaxed in r²SCAN", "program": "VASP 6.6.1; Quantum ESPRESSO 7.5 for the free atoms' tabulated potentials", "run_in": "PBEsol-1/2", "in_general": "Ferreira, Marques and Teles's method (2008) adds to PBEsol the change in an atom's potential on losing half an electron, cut off to give the widest gap. It is self-consistent, without spin–orbit coupling. Against Tran and Blaha's measured gaps (2017), ours average 0.3 eV too wide for 32 semiconductors (at worst 1.0), and too narrow for five wide-gap oxides (0.5), seven wide-gap halides (1.0), and copper(I) oxide and halides (0.9). Quantum ESPRESSO's atomic code gives that change in the potential, and VASP the levels. Our own scripts trim the change, add it to the PAW data, choose the shells and radii, and find the band edges.", "caveats": ["Its base functional and its rule for d shells were kept here partly because the alternatives overshot measured gaps further, and this crystal may have been among those compared.", "Our PAW files hold the 4f electrons of Er in the core, as those of a trivalent ion, so its 4f moments and levels are left out unless a method treats that shell by name."]}, "values": {"band_gap_in_PBEsol-1/2_in_eV": 4.5, "excess_of_the_least_direct_gap_over_the_band_gap_in_PBEsol-1/2_in_eV": 0.02}, "structure": {"cell": {"a": 31.866, "b": 5.627, "c": 3.935}, "sites": [["Er", "4c", 0.1678, 0.25, 0.2371], ["Bi", "4c", 0.0277, 0.25, 0.7872], ["W", "4c", 0.2937, 0.25, 0.2957], ["W", "4c", 0.4199, 0.25, 0.7906], ["O", "4c", 0.2387, 0.25, 0.229], ["O", "4c", 0.2975, 0.25, 0.7482], ["O", "4c", 0.426, 0.25, 0.2453], ["O", "8d", 0.0292, 0.5213, 0.2383], ["O", "8d", 0.1141, 0.5012, 0.2366], ["O", "8d", 0.1788, 0.0283, 0.7326]], "relaxed_in": "r²SCAN", "starting_structure": "a calculated one from the Materials Project"}, "notes_on_the_results": {"notes": ["Band gap in PBEsol-1/2, by VASP, on the structure that r²SCAN gave: 4.50 eV, indirect, from the zone-boundary point k = (0, 0, 0.5) to a point near k = (0, 0, 0.41). At their nearest, the two edges' k-points lie 0.14 Å⁻¹ apart. The least direct gap is 4.52 eV, at a point near k = (0, 0, 0.45). Here k is in the reciprocal axes of the conventional cell.", "In plain PBEsol, the valence top's projection on the atoms' orbitals is 86% O p and 10% Bi s. Bi 6s held at least a quarter of the top at a later stage, once another shell had been corrected. Half an electron was taken from each of O 2p and Bi 6s.", "The radii were scanned on a coarser k-mesh, where plain PBEsol gives a gap of 2.87 eV. Each shell was scanned with the other kept shells corrected. With O 2p's potential cut off at 1.09, 1.28 and 1.49 Å, the gap is 4.01, 4.40 and 4.36 eV, against 2.60 without it, so 1.36 Å was taken, at the peak of a curve through those. With Bi 6s's potential cut off at 2.06, 2.41 and 2.82 Å, the gap is 4.49, 4.52 and 4.50 eV, against 3.81 without it, so 2.44 Å was taken, at the peak of a curve through those.", "With the correction, the projection is 98% O p at the valence top, and 53% Bi p, 24% W d and 11% O s at the conduction bottom. Spin–orbit coupling, which is left out, would lower a bottom of Bi p and narrow the gap.", "Band gap in r²SCAN itself, by our DFT code in the ground state: 3.27 eV, indirect, from a point near k = (0, 0.4, 0.5) to Γ."]}, "run_times": {"this_calculation": ["VASP, PBEsol-1/2 ground state and band-edge search, with the coarser runs that choose the correction (52 atoms, 20 k-points): 6.1 h on 16 vCPUs (AMD EPYC)."]}}